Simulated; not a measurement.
{"formula": "ZnO", "space_group": "P6_3mc", "property": "a dopant's or impurity's charge states, levels and formation energy", "of": {"defect": "Co on Zn's site"}, "series": ["Guests on Zn's site in ZnO (P6_3mc)", "Co on Zn's site in different crystals"], "results": {"r²SCAN": {"method": {"name": "r²SCAN supercell at one k-point, searched from several starting structures in PBEsol, corrected for its size, and set against HSE06's band edges, with the energies of the states that are stable or nearly so from a larger supercell of 140 atoms", "program": "VASP 6.6.1 for the supercells and the alignment of the band edges, and our DFT code for the host's permittivities, gap in HSE06 and competing phases, with our own scripts for the search, the relaxations and the size correction", "known_error": "As it's run here, against 45 measured levels of 3d metals on a site (19 in Si or Ge), this method was 0.21 eV off on average, or 17% of the gap (101% at worst), and mostly too high, where guessing mid-gap is 24% off. Any that it didn't find in the gap (8) count as at its edge. That missed our pass mark, since it often mistook the change from one guest to another. As it's run here, 30 levels of 3d metals were 0.19 eV from measured ones on average, or 22% of their mean depth, and mostly too high. Any that it didn't find in the gap (1) count as at its edge. The tests of the method as it's run here weren't blind: the calculation, and our rules for which values count, were refined after results on those cases had been seen, though nothing was fitted to them. With earlier builds and no larger supercell, a blind test passed our mark on 28 levels of Ti to Cu, nearly all in tetrahedral semiconductors, whose depths were 0.18 eV from measured ones on average (21% of the mean depth), though both in gaps of over 3.5 eV were 0.8 eV too high. Formation energies were checked only for 8 interstitial 3d metals in Si, and were 0.43 eV (16%) from measured ones on average, and mostly too low.", "formation_energies": "They are VASP's, all lowered by 0.06 eV, which is our DFT code's difference from it on single points at a charge of +1, each with its own elements. That is because VASP's PAW files here are lighter."}, "values": {"host_band_gap_in_HSE06_eV": 2.54, "stable_charges": [1, 0], "further_charges_may_be_stable": true, "transition_levels": [{"charges": "+1/0", "above_valence_band_eV": 1.44, "below_conduction_band_eV": 1.11}], "formation_energy_with_fermi_level_at_valence_band_top_eV": {"+1": -1.25, "0": 0.19}, "formation_energy_with_fermi_level_in_mid_gap_eV": 0.03, "growth_for_these_energies": {"favours_the_defect": "most", "chemical_potentials_from_elements_at_0_K_eV": {"Co": 0.0, "Zn": -0.85}, "in_equilibrium_with": ["elemental Co", "solid ZnCo₂O₄ from the Materials Project"]}, "unpaired_electrons": {"+1": 4, "0": 3}, "capture_of_a_carrier": {"charge_before": 0, "captures": "hole", "zero_phonon_line_eV": 1.44, "relaxation_energy_eV": null, "mean_phonon_energy_meV": null, "huang_rhys_factor": null, "classical_barrier_to_nonradiative_capture_eV": null, "emission_peak_if_radiative_eV": null, "emission_width_at_300_K_eV": null}}, "bader_charges": {"method": "Bader's partition of r²SCAN's density in our DFT code, on VASP's structures and spins, in units of e. They are usually much smaller than formal charges.", "by_the_cell's_charge": {"+1": {"guest": 1.58, "atom_that_it_replaces": 1.29, "nearest_neighbours": [{"element": "O", "count": 4, "mean_charge": -1.23, "in_the_perfect_crystal": -1.29}]}, "0": {"guest": 1.28, "atom_that_it_replaces": 1.29, "nearest_neighbours": [{"element": "O", "count": 4, "mean_charge": -1.29, "in_the_perfect_crystal": -1.29}]}}}, "second_code": {"method": "Our DFT code repeated the stable states in r²SCAN as single points on VASP's structures and spins, with its own PAW files and its own energies of the elements. It then searched each for a lower electronic state, with the spin free and the atoms held. The structures, the band edges, any change in a larger supercell and any hydrogen-like estimate are taken from the first calculation, so those aren't checked.", "levels_above_valence_band": {"(+1/0)": {"VASP_eV": 1.44, "dft_eV": 1.48, "difference_as_percent_of_the_gap": 1.9}}, "formation_energy_from_the_elements_in_mid_gap": {"VASP_eV": 0.94, "dft_eV": 0.88, "difference_as_percent": -6.1}, "search_by_charge": {"+1": "It found no state more than 0.05 eV lower.", "0": "It found no state more than 0.05 eV lower."}}}, "HSE06": {"method": {"name": "HSE06 supercell at one k-point, with the atoms relaxed from where r²SCAN left them after a search in PBEsol, and also from where the other hybrid did, and corrected for its size, with r²SCAN's changes of energy in a larger supercell of 140 atoms", "program": "Our DFT code, after the semilocal runs in VASP 6.6.1, with our own scripts for the search, the relaxations and the size correction", "known_error": "As it's run here, against 45 measured levels of 3d metals on a site (19 in Si or Ge), this method was 0.18 eV off on average, or 16% of the gap (101% at worst), where guessing mid-gap is 24% off. Any that it didn't find in the gap (7) count as at its edge. That missed our pass mark, since it often mistook the change from one guest to another. As it's run here, 30 levels of 3d metals were 0.18 eV from measured ones on average, or 21% of their mean depth. Any that it didn't find in the gap (5) count as at its edge. The tests of the method as it's run here weren't blind: the calculation, and our rules for which values count, were refined after results on those cases had been seen, though nothing was fitted to them."}, "values": {"host_band_gap_eV": 2.54, "stable_charges": [1, 0], "transition_levels": [{"charges": "+1/0", "above_valence_band_eV": 1.09, "below_conduction_band_eV": 1.45}], "capture_of_a_carrier": {"charge_before": 1, "captures": "electron", "zero_phonon_line_eV": 1.45, "relaxation_energy_eV": 0.93, "mean_phonon_energy_meV": 73, "huang_rhys_factor": 12.7, "classical_barrier_to_nonradiative_capture_eV": 0.07, "emission_peak_if_radiative_eV": null, "emission_width_at_300_K_eV": null}}}, "DD-RSH-CAM": {"method": {"name": "DD-RSH-CAM supercell at one k-point, with the atoms relaxed from where r²SCAN left them after a search in PBEsol, and corrected for its size, with r²SCAN's changes of energy in a larger supercell of 140 atoms", "program": "Our DFT code, after the semilocal runs in VASP 6.6.1, with our own scripts for the search, the relaxations and the size correction", "known_error": "As it's run here, against 42 measured levels of 3d metals on a site (19 in Si or Ge), this method was 0.23 eV off on average, or 19% of the gap (89% at worst), where guessing mid-gap is 24% off. Any that it didn't find in the gap (7) count as at its edge. That missed our pass mark, since it often mistook the change from one guest to another. It gave no value for 3 more. As it's run here, 27 levels of 3d metals were 0.44 eV from measured ones on average, or 51% of their mean depth. We count that as a miss. Any that it didn't find in the gap (7) count as at its edge. It gave no value for 3 more, which may be the harder ones. The tests of the method as it's run here weren't blind: the calculation, and our rules for which values count, were refined after results on those cases had been seen, though nothing was fitted to them."}, "values": {"host_band_gap_eV": 3.94, "stable_charges": [1, 0], "further_charges_may_be_stable": true, "transition_levels": [{"charges": "+1/0", "above_valence_band_eV": 2.05, "below_conduction_band_eV": 1.89}], "capture_of_a_carrier": {"charge_before": 0, "captures": "hole", "zero_phonon_line_eV": 2.05, "relaxation_energy_eV": 1.1, "mean_phonon_energy_meV": 69, "huang_rhys_factor": 15.9, "classical_barrier_to_nonradiative_capture_eV": 0.2, "emission_peak_if_radiative_eV": 0.95, "emission_width_at_300_K_eV": 0.7}}}}, "agreement": "The functionals r²SCAN, HSE06 and DD-RSH-CAM agree that this defect can turn positive (a donor level), and that it is stable at a charge of +1 and 0. A level counts here however deep it is, and needn't dope the crystal. Further charges may be stable in r²SCAN and DD-RSH-CAM. The one level that can be compared is (+1/0): r²SCAN, HSE06 and DD-RSH-CAM put it 57%, 43% and 52% of the way up their gaps, and differ by 14% of the gap. These results aren't independent: the hybrids start from r²SCAN's structures and spins, or from each other's, and try no other charge, and r²SCAN takes HSE06's band edges. At a charge of +3 their spins differ, with a net moment of 0 μB in r²SCAN, 0 μB in HSE06 and 4 μB in DD-RSH-CAM.", "formation_energy_from_the_elements_in_mid_gap": {"about": "The guest comes from its element at 0 K, and any atom that it replaces returns to its own, so no compound limits their chemical potentials. The Fermi level is in the middle of HSE06's gap, and each method has its own lowest charge there. The elements have r²SCAN's structures and magnetic orders in each method, but for weak moments and moves worth under 0.05 eV, and any change that r²SCAN found in a larger supercell is added in each. Unless it's noted otherwise, the r²SCAN and rev-vdW-DF2 values are VASP's, shifted by our DFT code's difference from it on single points in r²SCAN. The HSE06 value comes from the same code and supercells as its levels, with no dispersion forces. The rev-vdW-DF2 value comes from single points in VASP on r²SCAN's structures and spins, at each charge within 0.5 eV of the lowest in r²SCAN. HSE06's and rev-vdW-DF2's formation energies haven't been checked against measurements. The charge in mid-gap is +1 in r²SCAN, 0 in HSE06, +1 in rev-vdW-DF2. HSE06's value rests on elemental Co, and a hybrid is poorly suited to a magnetic metal.", "r²SCAN": {"program": "VASP, shifted towards our DFT code", "charge": 1, "energy_eV": 0.88}, "HSE06": {"program": "our DFT code", "charge": 0, "energy_eV": 0.01, "by_charge_with_fermi_level_at_valence_band_top_eV": {"+1": -1.07, "0": 0.01}}, "rev-vdW-DF2": {"program": "VASP, shifted towards our DFT code", "charge": 1, "energy_eV": 1.38}, "agreement": {"on_the_sign": "too near zero to tell", "spread_eV": 1.37, "spread_as_percent_of_the_mean_size": 181}}, "explaining_quantities": {"about": "These are for the first supercell, and the charges that came out stable, except those whose energy is only an estimate. Each functional relaxes from the last one's structure, and stops once it's predicted to gain under 8 meV more (16 in r²SCAN, after its first step), so distances may be a few hundredths of an Å off its own minimum, or still the last one's. One k-point can split bonds that should be equal, by as much as 6% for a soft centre in a narrow gap, and so a splitting of that size doesn't show a real distortion. A guest's move off its site may be false too. Orbitals are Kohn–Sham ones at the supercell's one k-point, which misses the band edges, and count from that functional's own valence-band top with no correction for the cell's charge, so they aren't transition levels. The nearest atoms needn't all be bonded.", "host_band_edges_on_r²SCAN's_structure_with_the_mean_potentials_aligned": {"r²SCAN": {"valence_band_top_eV": 0.0, "conduction_band_bottom_eV": 1.23}, "HSE06": {"valence_band_top_eV": -0.91, "conduction_band_bottom_eV": 1.63}}, "host_static_permittivity_in_r²SCAN_principal_values": [8.8, 8.8, 9.7], "r²SCAN": {"moments_and_shares": "within VASP's atomic spheres", "nearest_atoms_of_the_replaced_atom_Å": {"O": [1.97, 1.97, 1.97, 1.98]}, "by_charge": {"+1": {"nearest_atoms_Å": {"O": [1.88, 1.89, 1.89, 1.89]}, "guest_off_its_site_Å": 0.02, "largest_move_of_a_host_atom_Å": 0.1, "the_cell's_moment_μB": 4, "moment_on_the_guest_μB": 2.96, "highest_filled_orbital": {"eV": -0.12, "percent_on_the_guest": 56}, "lowest_empty_orbital": {"eV": 0.55, "percent_on_the_guest": 78}}, "0": {"nearest_atoms_Å": {"O": [1.97, 1.97, 1.98, 1.99]}, "guest_off_its_site_Å": 0.0, "largest_move_of_a_host_atom_Å": 0.01, "the_cell's_moment_μB": 3, "moment_on_the_guest_μB": 2.61, "highest_filled_orbital": {"eV": 1.12, "percent_on_the_guest": 86}, "lowest_empty_orbital": {"eV": 2.14, "percent_on_the_guest": 2}}}}, "HSE06": {"moments_and_shares": "Hirshfeld's and Voronoi's, in our DFT code", "nearest_atoms_of_the_replaced_atom_Å": {"O": [1.97, 1.97, 1.97, 1.98]}, "by_charge": {"+1": {"nearest_atoms_Å": {"O": [1.86, 1.87, 1.87, 1.87]}, "guest_off_its_site_Å": 0.02, "largest_move_of_a_host_atom_Å": 0.12, "the_cell's_moment_μB": 4, "moment_on_the_guest_μB": 3.13, "highest_filled_orbital": {"eV": -0.18, "percent_on_the_guest": 0}, "lowest_empty_orbital": {"eV": 2.46, "percent_on_the_guest": 79}}, "0": {"no_atom_moved_in_this_functional": true, "nearest_atoms_Å": {"O": [1.97, 1.98, 1.98, 1.99]}, "guest_off_its_site_Å": 0.0, "largest_move_of_a_host_atom_Å": 0.01, "the_cell's_moment_μB": 3, "moment_on_the_guest_μB": 2.68, "highest_filled_orbital": {"eV": 0.49, "percent_on_the_guest": 71}, "lowest_empty_orbital": {"eV": 3.42, "percent_on_the_guest": 1}}}}, "DD-RSH-CAM": {"moments_and_shares": "Hirshfeld's and Voronoi's, in our DFT code", "nearest_atoms_of_the_replaced_atom_Å": {"O": [1.97, 1.97, 1.97, 1.98]}, "by_charge": {"+3": {"is_settled": false, "nearest_atoms_Å": {"O": [1.78, 1.78, 1.78, 1.78]}, "guest_off_its_site_Å": 0.01, "largest_move_of_a_host_atom_Å": 0.28, "the_cell's_moment_μB": 4, "moment_on_the_guest_μB": 3.58, "highest_filled_orbital": {"eV": -0.14, "percent_on_the_guest": 0}, "lowest_empty_orbital": {"eV": 2.88, "percent_on_the_guest": 0}}, "+1": {"nearest_atoms_Å": {"O": [1.86, 1.87, 1.87, 1.88]}, "guest_off_its_site_Å": 0.02, "largest_move_of_a_host_atom_Å": 0.12, "the_cell's_moment_μB": 4, "moment_on_the_guest_μB": 3.39, "highest_filled_orbital": {"eV": -0.2, "percent_on_the_guest": 0}, "lowest_empty_orbital": {"eV": 4.73, "percent_on_the_guest": 4}}, "0": {"nearest_atoms_Å": {"O": [1.98, 1.98, 1.98, 2.0]}, "guest_off_its_site_Å": 0.01, "largest_move_of_a_host_atom_Å": 0.02, "the_cell's_moment_μB": 3, "moment_on_the_guest_μB": 2.79, "highest_filled_orbital": {"eV": -0.09, "percent_on_the_guest": 36}, "lowest_empty_orbital": {"eV": 4.84, "percent_on_the_guest": 1}}}}}, "structure": {"host": {"relaxed_in": "r²SCAN", "relaxed_by": "our DFT code", "cell": {"a": 3.235, "c": 5.212}, "sites": [["Zn", "2b", "1/3", "2/3", 0], ["O", "2b", "1/3", "2/3", 0.3796]], "starting_structure": "a measured one from the Crystallography Open Database"}, "defect_in_r²SCAN": {"supercell_vectors_Å": [[9.706, 0.0, 0.0], [4.853, 8.406, 0.0], [0.0, 0.0, 10.423]], "the_16_nearest_atoms_from_the_guest_by_charge_Å": {"+1": [["O", -1.55, -0.9, -0.57], ["O", -0.02, -0.01, 1.89], ["O", 0.04, 1.79, -0.61], ["O", 1.57, -0.86, -0.62], ["Zn", -1.62, -0.94, -2.61], ["Zn", 1.63, -0.94, 2.61], ["Zn", 0.0, 1.88, 2.61], ["O", 0.0, 0.0, -3.22], ["Zn", 0.0, 1.87, -2.63], ["Zn", 1.62, -0.94, -2.64], ["Zn", -1.61, 2.81, -0.01], ["Zn", 1.63, -2.8, -0.01], ["Zn", -1.65, -0.96, 2.62], ["Zn", -3.25, 0.02, 0.0], ["Zn", -1.61, -2.83, 0.0], ["Zn", 3.27, 0.02, 0.0]], "0": [["O", 0.0, 1.87, -0.62], ["O", 1.62, -0.94, -0.62], ["O", -1.62, -0.94, -0.62], ["O", -0.01, -0.01, 1.99], ["Zn", -0.01, 1.86, -2.6], ["Zn", 1.61, -0.94, -2.6], ["Zn", -0.01, 1.86, 2.61], ["Zn", 1.61, -0.94, 2.61], ["Zn", -1.63, -0.94, -2.6], ["Zn", -1.63, -0.94, 2.61], ["O", -0.01, -0.01, -3.23], ["Zn", -3.24, 0.0, 0.0], ["Zn", 3.24, 0.0, 0.0], ["Zn", 1.62, 2.8, 0.0], ["Zn", -1.62, -2.8, 0.0], ["Zn", -1.62, 2.8, 0.0]]}}}, "notes": {"on all the methods": ["Charges from +3 to −1 were calculated, in a supercell of 72 atoms whose images lie 9.7 Å apart. There, at one mean-value k-point, away from Γ, VASP relaxed 35 defect structures with PBEsol, and then, with r²SCAN, the best at each charge that the defect held. A relaxation stops, often at its first step in the second functional, once it is predicted to gain under 4 meV more in the first or 8 meV in the second (16 after its first step), and that gain is counted. One that runs out of steps may have up to 50 meV left. The size correction (after Kumagai and Oba) uses a static permittivity of 8.8 to 9.7 by axis. Of the structures in PBEsol, 8 began from random distortions, at charges of +1 and 0. Where PBEsol left other forms near the best there, the lowest few were relaxed in r²SCAN too. That stage found no clearly lower state that is counted.", "Only the nearest neighbours are listed, so longer bonds may be left out.", "Every value leaves out spin–orbit coupling, which in r²SCAN narrows the host's gap by 0.02 eV (2%).", "The host was relaxed with its symmetry kept. On a coarser k-mesh that both codes took, VASP's gap with the supercell's PAW files differs from our DFT code's in HSE06 by −0.058 eV (−2.3%), and in DD-RSH-CAM by −0.083 eV (−2.1%). The conduction-band bottom is set by our DFT code's gap, so depths below it from VASP's cells would change by as much against VASP's own.", "DD-RSH-CAM's share of exact exchange comes from the electronic permittivity in r²SCAN, and wasn't made self-consistent. Fitted to the screening in the random-phase approximation on r²SCAN's bands, its inverse range is 1.40 Å⁻¹.", "The search can still miss a lower structure. In 91 settled defects of a random sample, twelve further random starting structures at each charge that they held lowered the least energy at some Fermi level by over 0.1 eV in 11, in r²SCAN's first supercell. The median of those falls was 0.4 eV (17% of the gap), and the largest 1.9 eV. Counting unstable charges too, 27 of 424 states fell by over 0.1 eV. This record's values include no such further random structures.", "To scale any error here, 0.1 eV is 3.9% of this crystal's gap in HSE06. The tests and other runs of ours that the methods' notes cite mostly used earlier builds of the programs."], "on r²SCAN": ["Aligned by the mean electrostatic potential, HSE06's valence-band top lies 0.92 eV below r²SCAN's, and its conduction-band bottom 0.40 eV above r²SCAN's, whose gap is 1.23 eV with the supercell's settings. Unless it is said below, a deep level stays put while those edges move, so its depth changes by that edge's shift.", "With r²SCAN, VASP also relaxed the states that are stable or nearly so in a larger supercell, of 140 atoms whose images lie 12.4 Å apart, and corrected them likewise. That changed their energies by +0.01 eV at +1 and +0.01 eV at 0. The results include those changes, while the structures and the relaxation that follows a capture are the first cell's. Any other charge takes the change of the nearest one that was repeated. Counting from the valence-band top, the first cell alone gave (+1/0) at 1.43 eV.", "At a charge of +1, with four unpaired electrons and 77% of the atoms' spin on one Co, it has 4 O at 1.89 Å, where Zn had 4 O at 1.97 Å. At a charge of 0, with three unpaired electrons and 90% of the atoms' spin on one Co, it has 4 O at 1.98 Å, where Zn had 4 O at 1.97 Å.", "At a charge of 0 the defect can capture a hole from the valence-band top, which frees 1.44 eV. The atoms then move, by 1.2 amu^½ Å in mass-weighted distance. Any error in HSE06's gap passes into these energies. With the atoms held, the captured hole's level lies near its band as the supercell's own run has that, which needn't be at the edge from which these energies count. So it may be mixed with that band's states, which would weaken the forces, and the relaxation energy, the phonons' energy, the Huang–Rhys factor, the barrier and any emission aren't settled. This isn't the light of a transition within Co's own d or f shells, which wasn't calculated. In our tests of an earlier version of this method in GaN, emission peaks were 0.15 to 0.9 eV too low, or 4 to 26% of its gap.", "Where Co has a partly filled d or f shell, its levels are less sure, since r²SCAN misplaces such a shell. At a charge of +3 a state with four unpaired electrons lay lowest in PBEsol, but had some of its charge in a band. So the one that was kept, with no unpaired electrons, may be an excited state, and that charge more stable than it seems.", "These numbers aren't settled, and are only for information. With the Fermi level at the valence-band top, the formation energy came out at −0.64 eV at a charge of +2.", "No formation energy is given at a charge of +3, where the spin that lay lowest in PBEsol had some of its charge in a band, so that the one that was kept may be an excited state.", "O₂ is taken as no richer than at 1000 K and 1 bar, and all else is at 0 K. With the Fermi level less than 1.25 eV above the valence-band top its energy is below zero, so it would form until it had pushed the Fermi level back.", "HSE06 often makes so wide a gap too narrow, by a few tenths of an eV or, in the widest, by over 2 eV, so levels may lie further from one edge or both than is given, and one just inside the true gap may be missed. The edges' error also passes into the formation energies of charged states, and of those with a shallow or localised carrier.", "The chemical potentials rest on energies at 0 K in r²SCAN, by our DFT code, of the elements, the host and any competing phases, each relaxed within its symmetry and searched for lower magnetic states in small cells. Those phases were picked from lists of known and predicted crystals by earlier calculations and learned potentials' estimates, so one may have been missed. Unmeasured cells that seem to be only the host with a little of the guest weren't counted.", "The potentials depend on a compound of which our lists have no measured structure. If it isn't really so stable, the defect would usually cost less."], "on HSE06": ["Our DFT code then relaxed the perfect cell and six of the defect's structures in HSE06, on the same lattice. The perfect cell's atoms moved by up to 0.01 Å, which gained 0.00 eV, and the defect's structures were given the same moves beforehand. The valence-band top and the gap of 2.54 eV are HSE06's by our DFT code for the crystal's own cell, whose atoms were relaxed likewise, but on a k-mesh and with its symmetry kept. That hardly changed the gap.", "At each structure's end our DFT code searched for a lower electronic state, with the net spin free. The atoms were held in that search, so it can miss a state that is lower only once they have moved. At a charge of +3 it found a state 0.15 eV lower, with a net moment of 4.0 μB, which isn't counted, since a carrier is in a band or a wide orbital there, which gains too much by exchange with itself in so small a cell.", "At a charge of +3 the defect was also relaxed from the structure and spin that it has in DD-RSH-CAM, which gave no clearly lower state that it holds tightly.", "With r²SCAN, VASP also relaxed the states that are stable or nearly so in a larger supercell, of 140 atoms whose images lie 12.4 Å apart, and corrected them likewise. That changed their energies by +0.01 eV at +1 and +0.01 eV at 0. HSE06 wasn't run in that cell, and its energies at those charges are given the same changes. Any other charge takes the change of the nearest one that was repeated.", "As the Fermi level rises through the gap, the defect's charge goes from +1 to 0. (+1/0) lies 1.09 eV above the valence-band top and 1.45 eV below the conduction-band bottom. No negative state was found to be stable in the gap.", "Counting from the valence-band top, the study from r²SCAN's energies, in the same gap, has (+1/0) at 1.44 eV.", "At a charge of +1, with four unpaired electrons and 78% of the atoms' spin on one Co, it has 4 O at 1.87 Å, where Zn had 4 O at 1.97 Å. At a charge of 0, with three unpaired electrons and 89% of the atoms' spin on one Co, it has 4 O at 1.98 Å, where Zn had 4 O at 1.97 Å.", "The defect's own relaxation in HSE06 gained 0.40 eV at +3, 0.21 eV at +2, 0.01 eV at +1 and 0.00 eV at 0.", "At a charge of +1 the defect can capture an electron from the conduction-band bottom, which frees 1.45 eV. The atoms then move, by 1.3 amu^½ Å in mass-weighted distance, and give 0.93 eV to phonons, so the emission peaks at 0.52 eV. Of that relaxation, 0.26 eV is the correction for the cell's size, mostly for the ions' polarisation beyond it. The motion and its forces are only those within the cell. By the forces that set off that motion, the phonons' mean energy is 73 meV, and so the Huang–Rhys factor is 13. That makes the band 0.62 eV wide at half its height in the cold, and 0.65 eV at 300 K. The two states' parabolas cross 0.07 eV up, which is the classical barrier to capture without light. Any error in HSE06's gap passes into these energies. Stiff modes rule the phonons' mean energy, so the Huang–Rhys factor is a lower bound. This isn't the light of a transition within Co's own d or f shells, which wasn't calculated. By these energies so much of what the capture frees goes to phonons that it would hardly give light, so its peak and width are only for information. This hybrid's light, as it's calculated here, wasn't checked against measurement.", "Where Co has a partly filled d or f shell, its levels are less sure, since its starting structures and spins come from semilocal functionals, and a hybrid too can misplace such a shell.", "HSE06 often makes so wide a gap too narrow, by a few tenths of an eV or, in the widest, by over 2 eV, so levels may lie further from one edge or both than is given, and one just inside the true gap may be missed."], "on DD-RSH-CAM": ["Our DFT code then relaxed the perfect cell and five of the defect's structures in DD-RSH-CAM, on the same lattice. The perfect cell's atoms moved by up to 0.01 Å, which gained 0.01 eV, and the defect's structures were given the same moves beforehand. The valence-band top and the gap of 3.94 eV are DD-RSH-CAM's by our DFT code for the crystal's own cell, whose atoms were relaxed likewise, but on a k-mesh and with its symmetry kept. That hardly changed the gap. DD-RSH-CAM's share of exact exchange falls from 100% at short range to 23% at long range, which is the inverse of the crystal's electronic permittivity, and is half way between at 0.3 Å.", "At a charge of +3 the last holes include some on the host's atoms, up to 6.7 Å from the guest. Where we could compare them in other crystals, most such distant holes were hardly deeper, if at all, than one that is trapped in the perfect crystal. So that charge isn't counted. Whether a charge more positive than +1 is stable isn't known.", "At each structure's end our DFT code searched for a lower electronic state, with the net spin free. The atoms were held in that search, so it can miss a state that is lower only once they have moved. At a charge of +3 the state that counts is that search's, with four unpaired electrons, and lies 3.23 eV below the state with no net spin from which the search began, which is part of its gain on relaxing.", "With r²SCAN, VASP also relaxed the states that are stable or nearly so in a larger supercell, of 140 atoms whose images lie 12.4 Å apart, and corrected them likewise. That changed their energies by +0.01 eV at +1 and +0.01 eV at 0. DD-RSH-CAM wasn't run in that cell, and its energies at those charges are given the same changes. Any other charge takes the change of the nearest one that was repeated.", "As the Fermi level rises through the gap, the defect's charge seems to go from +3 to +1, then 0. (+3/+1) isn't settled, and came out 0.06 eV above the valence-band top and 3.88 eV below the conduction-band bottom. It takes more than one electron at once (negative U), and there the charge +2 lies 0.37 eV higher. (+1/0) lies 2.05 eV above the valence-band top and 1.89 eV below the conduction-band bottom. No negative state was found to be stable in the gap.", "Counting from the valence-band top, the study from r²SCAN's energies, in HSE06's gap of 2.5 eV, has (+1/0) at 1.44 eV. That puts (+1/0) 1.11 eV below HSE06's conduction-band bottom.", "At a charge of +1, with four unpaired electrons and 84% of the atoms' spin on one Co, it has 4 O at 1.87 Å, where Zn had 4 O at 1.97 Å. At a charge of 0, with three unpaired electrons and 93% of the atoms' spin on one Co, it has 4 O at 1.99 Å, where Zn had 4 O at 1.97 Å. At a charge of +3, with four unpaired electrons and 59% of the atoms' spin on one Co, it has 4 O at 1.78 Å, where Zn had 4 O at 1.97 Å.", "The defect's own relaxation in DD-RSH-CAM gained 4.07 eV at +3, 0.42 eV at +2, 0.03 eV at +1 and 0.01 eV at 0.", "At a charge of 0 the defect can capture a hole from the valence-band top, which frees 2.05 eV. The atoms then move, by 1.3 amu^½ Å in mass-weighted distance, and give 1.10 eV to phonons, so the emission peaks at 0.95 eV. Of that relaxation, 0.27 eV is the correction for the cell's size, mostly for the ions' polarisation beyond it. The motion and its forces are only those within the cell. By the forces that set off that motion, the phonons' mean energy is 69 meV, and so the Huang–Rhys factor is 16. That makes the band 0.65 eV wide at half its height in the cold, and 0.70 eV at 300 K. The two states' parabolas cross 0.20 eV up, which is the classical barrier to capture without light. Any error in DD-RSH-CAM's gap passes into these energies. Stiff modes rule the phonons' mean energy, so the Huang–Rhys factor is a lower bound. This isn't the light of a transition within Co's own d or f shells, which wasn't calculated. This hybrid's light, as it's calculated here, wasn't checked against measurement.", "Where Co has a partly filled d or f shell, its levels are less sure, since its starting structures and spins come from semilocal functionals, and a hybrid too can misplace such a shell. That near the valence-band top, and at so high a charge, (+3/+1) may not lie in the gap at all, given the error of the correction for the cell's size.", "In our tests on oxides of Zn, Cd or main-group metals, DD-RSH-CAM's gap was usually wider than the measured one, in nine of them by 0.7 eV on average. So this gap may be too wide, and levels may lie nearer one edge or both than is given.", "The search can miss holes that are trapped on separate anions, and the hybrid was given a further start for them only where its notes say so, on one choice of atoms. So a state with several holes may lie lower than any here, by some tenths of an eV or more, which would move or add levels on the valence band's side."]}, "run_times": ["HSE06 single point, with a search for lower states, in our DFT code (72 atoms): 217 s on 8 vCPUs (AMD EPYC).", "HSE06 relaxation, with a search for lower states, in our DFT code (72 atoms): 137 s on 8 vCPUs (AMD EPYC).", "HSE06 band edges of the host in our DFT code (4 atoms): 7 s on 16 vCPUs (AMD EPYC).", "HSE06 relaxation of the host's own cell in our DFT code (4 atoms): 24 s on 8 vCPUs (Intel Xeon).", "HSE06 band edges of the host in our DFT code (4 atoms): 31 s on 8 vCPUs (Intel Xeon).", "HSE06 relaxation, with a search for lower states, in our DFT code, 5 runs (72 atoms): 24 to 35 s each on one H100.", "HSE06 relaxation, with a search for lower states, in our DFT code (72 atoms): 34 s on one H200.", "DD-RSH-CAM single point, with a search for lower states, in our DFT code (72 atoms): 311 s on 8 vCPUs (AMD EPYC).", "DD-RSH-CAM relaxation, with a search for lower states, in our DFT code (72 atoms): 222 s on 8 vCPUs (AMD EPYC).", "DD-RSH-CAM band edges of the host in our DFT code (4 atoms): 9 s on 16 vCPUs (AMD EPYC).", "DD-RSH-CAM relaxation of the host's own cell in our DFT code (4 atoms): 46 s on 8 vCPUs (Intel Xeon).", "DD-RSH-CAM band edges of the host in our DFT code (4 atoms): 44 s on 8 vCPUs (Intel Xeon).", "DD-RSH-CAM relaxation, with a search for lower states, in our DFT code, 6 runs (72 atoms): 19 to 95 s each on one H100.", "HSE06 single point, with a search for lower states, in our DFT code (72 atoms): 16 s on one H100.", "DD-RSH-CAM single point, with a search for lower states, in our DFT code (72 atoms): 87 s on one H100.", "HSE06 single point of a reference in our DFT code, 2 runs (2 atoms): 28 to 372 s each on 8 vCPUs (AMD EPYC).", "r²SCAN single point, with a search for lower states, in our DFT code, 3 runs (72 atoms): 30 to 195 s each on 8 vCPUs (AMD EPYC).", "r²SCAN single point of a reference in our DFT code, 2 runs (2 atoms): 6 to 17 s each on 8 vCPUs (AMD EPYC)."]}